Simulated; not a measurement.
{"formula": "MnPt6Cu", "space_group": "Fm-3m", "property": "magnetocrystalline anisotropy and orbital moments", "method": {"name": "r²SCAN with spin–orbit coupling, in the projected form, by second variation, summed by tetrahedra", "program": "dft", "known_error": "On 20 ferromagnetic metals in our tests, given their measured structures and orders, it had the measured easy direction for 16 and the anisotropy constant within a factor of two for 10, but another order can reverse its sign. r²SCAN has no unique form for spins that can tilt. On 60 random magnets with small cells, in the DFT code but with smearing, older PAW data and coarser k-meshes, the spin–orbit part in its multicollinear form, which we trust less, differed from the projected form's by a median of 21%, and had the other sign for 6. In the projected form, second variation came within 10% of self-consistent runs for 56 of the 58 of those that had both."}, "notes": ["With so heavy an element, second variation can be a third off a self-consistent result.", "The anisotropy is for 0 K, and includes the dipolar energy. We haven't tested the orbital moments against measurements.", "The remaining notes are on the crystal's structure and ground state.", "A non-collinear magnetic order, of which none was calculated, may be lower.", "r²SCAN can give a metal moments that are too large, or that the real one lacks, and can choose the wrong order."], "caution": "The crystal's structure or ground state is in some doubt; see the notes after the results.", "structure": {"cell": {"a": 7.778}, "sites": [["Mn", "4a", 0, 0, 0], ["Pt", "24d", 0, 0.25, 0.25], ["Cu", "4b", 0.5, 0.5, 0.5]], "relaxed_in": "r²SCAN", "starting_structure": "a calculated one from the Materials Project"}, "values": {"anisotropy_constant_MJ_per_m3": -1.48, "anisotropy_energy_meV_per_magnetic_atom": -1.1, "easy_plane_at_right_angles_to": "c", "direction_is_clear_of_the_k_point_error": true, "orbital_moments_μB": {"spins along c": {"Mn": 0.031, "Pt": 0.0}, "spins along a": {"Mn": 0.036, "Pt": -0.011}}}, "ground_state": {"method": "r²SCAN", "program": "dft", "energy_above_hull_meV_per_atom": 15, "magnetic_order": "antiferromagnetic"}, "notes_on_the_results": {"notes": ["In the calculated order, spins are opposed in 2/3 of the Mn–Mn pairs at 5.50 Å and in none at 7.78 Å. The real crystal's pattern can be another.", "Spin–orbit coupling is added to the collinear state by second variation. In r²SCAN the spin moments within atomic spheres are Mn ±4.07 μB.", "The spins lie in the plane at right angles to c. Along c they cost 1.08 meV per magnetic atom more, so K = −1.48 MJ/m³, to within about 0.12 from the k-points and how they are summed. The order has less symmetry than the crystal, and this is for the domain whose spins are reversed by the shortest step along [011] and kept by that along [110].", "In meV per magnetic atom, the energy along a less that along c is made of −0.91 from spin–orbit coupling in second variation with smearing, −0.15 from removing the smearing and −0.03 from the dipolar fields between the atoms (without a sample's shape). Half the change in each element's spin–orbit energy is Mn +0.04, Pt −0.91, Cu −0.01. That splits what two elements cause together equally between them, and would add up to the first part if second order were exact.", "Orbital moments are means over a site's atoms, projected on orthogonalised (Löwdin) atomic orbitals, in second variation, and positive where parallel to the atom's spin.", "The dipolar part is summed over the spin density of the run without spin–orbit coupling. It leaves out each atom's field on itself, taking an atom to be all the points that lie nearest to it.", "In its projected form, r²SCAN sees the spin density only along the direction that is being tested, so a tilt of the spins away from that direction has no exchange field.", "The finest k-mesh has 6,615 points. The directions' energies are summed on it by tetrahedra, which have no smearing but converge more slowly with the k-mesh. The density, the spin and orbital moments and the elements' shares have a Gaussian smearing of 0.1 eV. The PAW data and the cutoff, of 627 eV, are the defaults of the DFT code.", "The remaining notes are on the crystal's structure and ground state.", "Another structure of this formula, one from Alexandria in space group P4/mmm, lies 14 meV per atom below the crystal."]}, "run_times": {"this_property": ["r²SCAN single point (16 atoms, 245 k-points, spin-polarised): 29 s on 8 vCPUs (Intel Xeon).", "NumPy and SciPy, dipolar sum over the spin density: 8 s on 8 vCPUs (Intel Xeon).", "r²SCAN single point with force-theorem magnetic anisotropy, continued from the converged state, 2 runs (16 atoms, 245 k-points, spin-polarised): 6.5 min (1,960-point k-mesh for the non-self-consistent bands) and 13 min (6,615-point k-mesh for the non-self-consistent bands) on 8 vCPUs (Intel Xeon).", "Together these used 2.7 vCPU-hours."]}}